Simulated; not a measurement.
{"formula": "TbVO4", "space_group": "I4_1/amd", "property": "relaxed structure and ground state", "method": {"name": "PBE", "program": "our DFT code", "in_general": "The crystal is relaxed with density functional theory in our DFT code, a plane-wave PAW code, using PBE, a GGA functional, with spin. DFT starts from a learned potential's guess (PET-MAD or PET-OMat) where that lies near the starting structure, and from the starting structure too where the guess goes far. A few collinear magnetic orders are tried wherever a moment survives, and the relaxation keeps the starting symmetry unless such an order lowers it. All this is at 0 K, for perfectly ordered crystals, without zero-point energy, spin–orbit coupling, a Hubbard U or long-range dispersion forces.", "caveats": ["Holding 4f in the core can leave false steps in formation energy against La and Lu, which keep it in the valence. We haven't measured them in PBE. A frozen 4f shell overstates the lanthanides' contraction. In our r²SCAN tests against measured cells, insulators' volumes were typically 2% too large with Pr or Nd and 1 to 2% too small with Dy to Tm, against 0.5% too large with Y, La or Lu.", "Tb's filled 4f level can really lie above the anions' bands, and narrow the gap greatly. Tb₂O₃'s measured optical gap is 3.8 eV (quoted by Gillen et al., arXiv:1208.0503), while in our test HSE06 gave 5.1 with that shell frozen.", "Our PAW files hold the 4f electrons of Tb in the core, as those of a trivalent ion, so its 4f moments and levels are left out unless a method treats that shell by name."]}, "notes": ["Tb is calculated as trivalent, with its 4f electrons held in the core, so their moment and levels are left out. Its PAW file is pslibrary's, regenerated by Quantum ESPRESSO 7.5's atomic code with an added f projector that was set by agreement with VASP.", "Holding 4f in the core can leave false steps in formation energy against La and Lu, which keep it in the valence. We haven't measured them in PBE. A frozen 4f shell overstates the lanthanides' contraction. In our r²SCAN tests against measured cells, insulators' volumes were typically 2% too large with Pr or Nd and 1 to 2% too small with Dy to Tm, against 0.5% too large with Y, La or Lu. Tb's filled 4f level can really lie above the anions' bands, and narrow the gap greatly. Tb₂O₃'s measured optical gap is 3.8 eV (quoted by Gillen et al., arXiv:1208.0503), while in our test HSE06 gave 5.1 with that shell frozen."], "structure": {"origin_choice": 2, "cell": {"a": 7.228, "c": 6.327}, "sites": [["Tb", "4a", 0, 0.75, 0.125], ["V", "4b", 0, 0.25, 0.375], ["O", "16h", 0, 0.0669, 0.2015]], "relaxed_in": "PBE", "starting_structure": "a measured one from the Crystallography Open Database", "before_relaxation": {"space_group": "I4_1/amd", "origin_choice": 2, "cell": {"a": 7.177, "c": 6.329}, "sites": [["Tb", "4a", 0, 0.75, 0.125], ["V", "4b", 0, 0.25, 0.375], ["O", "16h", 0, 0.065, 0.201]]}}, "values": {"volume_Å3_per_atom": 13.77, "density_g_per_cm3": 5.5, "formation_energy_eV_per_atom": -3.045, "band_gap_eV": 2.91, "least_direct_gap_eV": 2.91, "magnetic_order_without_4f_moments": "none"}, "measured": ["Measured at an unlisted temperature: a = 7.177 Å and c = 6.329 Å (Fuess and Kallel, Journal of Solid State Chemistry 5, 11, 1972; COD 1526059). The relaxed volume is 1.4% larger. In the measured cell, the relaxed fractional coordinates put every atom within 0.02 Å of its measured place."], "notes_on_the_results": {"notes": ["Relaxed TbVO₄: space group I4_1/amd, 12 atoms in the primitive cell, 13.77 Å³ per atom, 5.50 g/cm³", "Neighbours: Tb has 8 O (4 at 2.34 and 4 at 2.45 Å) [distorted TbO₈ triangular dodecahedron]. V has 4 O at 1.72 Å [VO₄ tetrahedron, angles 101 to 114°]. O has 1 V at 1.72 Å and 2 Tb at 2.34 and 2.45 Å. The shortest Tb–V distance is 3.16 Å, Tb–Tb 3.95 Å and V–V 3.95 Å.", "Formation energy: −3.045 eV per atom, from hcp Tb (space group P6_3/mmc), bcc V (space group Im-3m) and O₂ molecules.", "Magnetism: no moments survive from a start with parallel spins. Tb's 4f moment is left out, since its 4f electrons are held in the core.", "Band gap (PBE): 2.91 eV, direct, at Γ."]}, "run_times": {"this_calculation": ["Our DFT code, PBE single point, 2 runs (12 atoms): 5 s (4×4×4 k-mesh, spin-polarised) and 8 s (6×6×6 k-mesh) on 4 vCPUs.", "Our DFT code, PBE relaxation (12 atoms, 4×4×4 k-mesh, 6 steps): 18 s on 4 vCPUs (AMD EPYC).", "Our DFT code, PBE single point with band energies, 2 runs (12 atoms, 4×4×4 k-mesh): 6 s (bands at 60 k-points) and 7 s (bands at 9 k-points) on 4 vCPUs.", "Together these used 2.9 vCPU-minutes."]}}